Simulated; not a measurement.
{"formula": "ThAl2", "space_group": "Fd-3m", "property": "optical response and colour of a metal", "method": {"name": "r²SCAN", "program": "dft", "known_error": "In our tests on 21 metals, its reflectance near 633 nm missed the measured one by 4 percentage points in the median, but by 19 to 28 in copper, TiN and AuAl₂, and in an earlier test by 38 in VN."}, "notes": ["The spectrum is that of independent particles, without local fields or spin–orbit coupling. The free electrons' damping isn't calculated, but taken as 0.1 eV. The transitions between bands are smeared by 0.1 eV, and their lifetimes, which would smooth peaks and dips, are left out.", "A reflectance is a flat surface's at normal incidence, and the colour is that of its mirror reflection in daylight. They and ε are means over polarisations. The film is free-standing and has that mean ε, and the sunlight is AM1.5G. The sphere is far smaller than the wavelength, and a value for a range is a mean over photon energy. The dip is the lowest clear local minimum from 390 to 750 nm, and its place is only rough.", "The lowest plasmon is taken as the first energy at which ε₁ rises through zero with an ε₂ under 2, or under 5 if that zero is sharp. The strongest peak of energy loss can lie far higher. Over 8 eV ε₁ often grazes zero, so the plasmon can be many eV wide, and another zero could have counted. Its energy hasn't been tested against measurement.", "The remaining notes are on the crystal's structure and ground state.", "A real form can lie above another if it is made at high pressure or temperature. DFT can also misrank two forms, as r²SCAN puts rutile above anatase, and hcp Co above bcc."], "caution": "The crystal's structure or ground state is in some doubt; see the notes after the results.", "structure": {"origin_choice": 2, "cell": {"a": 8.036}, "sites": [["Th", "8a", 0.125, 0.125, 0.125], ["Al", "16d", 0.5, 0.5, 0.5]], "relaxed_in": "r²SCAN", "starting_structure": "a calculated one from the Materials Project"}, "values": {"unscreened_plasma_energy_of_free_electrons_eV": 4.75, "lowest_plasmon_eV": 14.4, "interband_onset_eV": null, "reflectance_percent": {"450 nm": 63, "550 nm": 68, "633 nm": 68, "650 nm": 68}, "permittivity_at_633_nm": {"ε1": -11, "ε2": 33}, "dip_in_reflectance": {"wavelength_nm": 460, "reflectance_percent": 63}, "interband_ε2": {"0.5 eV": 57, "0.75 eV": 47, "1 eV": 49, "1.25 eV": 52, "1.5 eV": 45, "2 eV": 31, "3 eV": 19, "5 eV": 7.6}, "plasmonic_quality_−ε1/ε2_at_633_nm": 0.34, "colour_CIELAB": {"L*": 86, "a*": -1, "b*": 2, "C*": 3}, "sunlight_absorbed_by_an_opaque_piece_percent": 31, "daylight_through_a_10_nm_film_percent": 14, "absorption_of_a_small_sphere_in_water_um2_per_um3": {"400 to 700 nm": 10, "700 to 1350 nm": 3.0}, "mean_interband_ε2_from_800_to_2500_nm": 49}, "ground_state": {"method": "r²SCAN", "program": "dft", "energy_above_hull_meV_per_atom": 58, "magnetic_order": "none"}, "notes_on_the_results": {"notes": ["The mean ε₁ first rises through zero at 1.05 eV, but with an ε₂ of 50 that is too damped to count as a plasmon. The lowest zero that is sharp, or has little loss, is the plasmon at 14.40 eV.", "Up to 8 eV, the mean ε₂ of the transitions between bands has local peaks of 9.9 at 4.6 eV and 7.1 at 6.5 eV. It is already over 1 at 0.3 eV, the lowest energy that is looked at, so no onset is given. A clear window, in which it stays under 1 just above the plasmon, is looked for only where the plasmon lies under 5 eV.", "Between 0.5 and 5 eV, a small sphere of it in water absorbs with its most prominent peak at 4.30 eV, where its cross-section for each volume is 59 μm² per μm³ and ε is −3.7 + 7.8i. The sphere's plasmon needs ε₁ near −3.5 and a small ε₂.", "The remaining notes are on the crystal's structure and ground state.", "The crystal lies 58 meV per atom above another structure of this formula, a measured one (COD 2310353) in space group P6/mmm."]}, "run_times": {"this_property": ["r²SCAN single point with independent-particle optics (6 atoms, 8×8×8 k-mesh, 81 bands, k·p interpolation between the k-points): 27 s on 4 vCPUs (AMD EPYC)."]}}